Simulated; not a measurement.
{"formula": "Si(SO4)2", "space_group": "C2/m", "property": "Bader charges", "method": {"name": "r²SCAN+rVV10, with Bader's analysis of the density", "program": "our DFT code", "known_error": "In our tests on over 100 crystals, our DFT code's and VASP's mean charges of an element differed by 0.01 e in the median, and by about 0.3 e at most, in perchlorates, where our DFT code's match a calculation with all the electrons."}, "notes": ["Sites are numbered by element in the order of the structure's list, and are given only where an element's atoms differ by 0.05 e or more.", "A Bader charge is not an oxidation state: in a salt it's usually smaller, and in an alloy it also counts how the atoms share the space.", "Our own script averages the atoms' charges, and gives any maximum of the density on a bond between two like atoms of a non-metal or metalloid to those atoms.", "The remaining notes are on the crystal's structure and ground state.", "The gap in r²SCAN+rVV10 is typically 20 to 30% too narrow, by our tests."], "caution": "The crystal's structure or ground state is in some doubt; see the notes after the results.", "structure": {"cell": {"a": 8.756, "b": 6.89, "c": 4.324, "beta": 96.12}, "sites": [["Si", "2a", 0, 0, 0], ["S", "4i", 0.1969, 0, 0.65], ["O", "4i", 0.1589, 0, 0.3065], ["O", "4i", 0.357, 0, 0.7303], ["O", "8j", 0.1071, 0.1643, 0.7921]], "relaxed_in": "r²SCAN+rVV10", "starting_structure": "a calculated one from the Alexandria database"}, "values": {"mean_charges_e": {"Si": 3.34, "S": 4.0, "O": -1.42}, "charges_of_unlike_sites_e": {"O1": -1.48, "O2": -1.31, "O3": -1.44}, "mean_basin_volumes_Å3": {"Si": 2.6, "S": 3.7, "O": 14.9}}, "ground_state": {"method": "r²SCAN+rVV10", "program": "our DFT code", "energy_above_hull_meV_per_atom": 96, "magnetic_order": "none"}, "notes_on_the_results": {"notes": ["The remaining notes are on the crystal's structure and ground state.", "The crystal's relaxation moved far from the starting structure.", "The crystal lies 96 meV per atom above another structure of this formula, one from our own calculations in space group R-3, whose strongest bonds, judged by their lengths, form layers."]}, "run_times": {"this_property": ["Our DFT code, r²SCAN+rVV10 single point with Bader charges (11 atoms, 324 k-points): 8 s on 16 vCPUs (AMD EPYC)."]}}